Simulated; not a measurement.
{"formula": "BaIrO3", "space_group": "Pm-3m", "property": "relaxed structure and ground state", "method": {"name": "vdW-DF-cx", "program": "VASP 6.6.1", "in_general": "The crystal is relaxed with density functional theory in VASP, a plane-wave PAW code, using vdW-DF-cx, a nonlocal van der Waals functional, with spin. DFT starts from a learned potential's guess (PET-MAD or PET-OMat) where that lies near the starting structure, and from the starting structure too where the guess goes far. A few collinear magnetic orders are tried wherever a moment survives, and the relaxation keeps the starting symmetry unless such an order lowers it. All this is at 0 K, for perfectly ordered crystals, without zero-point energy, spin–orbit coupling or a Hubbard U. VASP gives the energies, forces and stresses, and our own optimiser moves the atoms and the cell, with the stress corrected for the finite cutoff."}, "structure": {"cell": {"a": 4.013}, "sites": [["Ba", "1a", 0, 0, 0], ["Ir", "1b", 0.5, 0.5, 0.5], ["O", "3c", 0, 0.5, 0.5]], "relaxed_in": "vdW-DF-cx", "starting_structure": "a calculated one from the Materials Project", "before_relaxation": {"space_group": "Pm-3m", "cell": {"a": 4.077}, "sites": [["Ba", "1a", 0, 0, 0], ["Ir", "1b", 0.5, 0.5, 0.5], ["O", "3c", 0, 0.5, 0.5]]}}, "values": {"volume_Å3_per_atom": 12.93, "density_g_per_cm3": 9.7, "formation_energy_eV_per_atom": -1.651, "band_gap_eV": 0.0, "magnetic_order": "none"}, "notes_on_the_results": {"notes": ["Relaxed BaIrO₃: space group Pm-3m, 5 atoms in the primitive cell, 12.93 Å³ per atom, 9.70 g/cm³", "Neighbours: Ba has 12 O at 2.84 Å [BaO₁₂ cuboctahedron]. Ir has 6 O at 2.01 Å [IrO₆ octahedron]. O has 2 Ir at 2.01 Å (180° apart) and 4 Ba at 2.84 Å. The shortest Ba–Ir distance is 3.48 Å.", "Formation energy: −1.651 eV per atom, from bcc Ba (space group Im-3m), fcc Ir (space group Fm-3m) and O₂ molecules.", "Magnetism: no moments. No lower state came from starting with parallel or opposed spins. The first, coarse run had moments, which died in the relaxation.", "Band gap (vdW-DF-cx): none, so it is a metal. The density of states at the Fermi level, averaged over about 0.1 eV, is 0.80 per eV per atom."]}, "run_times": {"this_calculation": ["The learned potential PET-MAD, first guess at the structure, which DFT may not use (5 atoms): 11 s on 4 vCPUs (AMD EPYC).", "VASP, vdW-DF-cx single point, 7 runs: from 20 s (5 atoms, 5×5×5 k-mesh, spin-polarised, light settings) to 94 s (10 atoms, 128 k-points, spin-polarised, light settings) on 16 vCPUs, summing to 5.5 min.", "The learned potential PET-OMat, finite-difference Hessian to precondition DFT's relaxation, 2 runs (5 atoms): 9 s each on 4 vCPUs (AMD EPYC).", "VASP, vdW-DF-cx relaxation, 2 runs (5 atoms, 500 k-points, spin-polarised, 3 steps): 94 s to 2.2 min each on 16 vCPUs (Intel Xeon).", "VASP, vdW-DF-cx single point with band energies (5 atoms, 686 k-points, bands at 100 k-points): 52 s on 16 vCPUs (Intel Xeon).", "Together these used 2.8 vCPU-hours."]}}